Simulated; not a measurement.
{"formula": "RbK3Np2Se6", "space_group": "C2/m", "property": "Bader charges", "method": {"name": "r²SCAN+rVV10, with Bader's analysis of the density", "program": "our DFT code", "known_error": "In our tests on over 100 crystals, our DFT code's and VASP's mean charges of an element differed by 0.01 e in the median, and by about 0.3 e at most, in perchlorates, where our DFT code's match a calculation with all the electrons."}, "notes": ["Sites are numbered by element in the order of the structure's list, and are given only where an element's atoms differ by 0.05 e or more.", "A Bader charge is not an oxidation state: in a salt it's usually smaller, and in an alloy it also counts how the atoms share the space.", "Our own script averages the atoms' charges, and gives any maximum of the density on a bond between two like atoms of a non-metal or metalloid to those atoms.", "The values leave out spin–orbit coupling.", "The remaining notes are on the crystal's structure and ground state.", "A partly filled 5f shell has several states in r²SCAN, and a calculation can end in one that is up to 0.1 eV per atom above the lowest, with another gap and another ranking of the magnetic orders.", "The ground state's moments on neptunium are the spins alone, without the orbital moments that spin–orbit coupling brings. The real moments on neptunium, and their order, may be quite different, or they may vanish.", "r²SCAN puts the filled 5f levels of neptunium too high and the empty ones too low, so the real gap may be much wider than r²SCAN's.", "With spin–orbit coupling a gap in r²SCAN+rVV10 is usually too narrow, so it needn't be nearer the real one than the gap without.", "r²SCAN+rVV10 can choose the wrong magnetic order, or give one to a crystal that really has none."], "caution": "The crystal's structure or ground state is in some doubt; see the notes after the results.", "values": {"mean_charges_e": {"Rb": 0.76, "K": 0.81, "Np": 1.92, "Se": -1.17}, "charges_of_unlike_sites_e": {"Se1": -1.2, "Se2": -1.15, "Se3": -1.16}, "mean_basin_volumes_Å3": {"Rb": 26.7, "K": 22.6, "Np": 21.0, "Se": 40.1}}, "structure": {"cell": {"a": 19.48, "b": 4.313, "c": 9.263, "beta": 104.09}, "sites": [["Rb", "2a", 0, 0, 0], ["K", "2c", 0, 0, 0.5], ["K", "4i", 0.3459, 0, 0.1636], ["Np", "4i", 0.3308, 0, 0.6641], ["Se", "4i", 0.1771, 0, 0.1362], ["Se", "4i", 0.1779, 0, 0.5563], ["Se", "4i", 0.4724, 0, 0.7249]], "relaxed_in": "r²SCAN+rVV10", "starting_structure": "a calculated one from the Alexandria database"}, "ground_state": {"method": "r²SCAN+rVV10", "program": "our DFT code", "energy_above_hull_meV_per_atom": 46, "magnetic_order": "antiferromagnetic"}, "notes_on_the_results": {"notes": ["The remaining notes are on the crystal's structure and ground state.", "The ground state's band edges weren't searched for again with spin–orbit coupling, so its gap with that may be too wide."]}, "run_times": {"this_property": ["Our DFT code, r²SCAN+rVV10 single point with Bader charges (24 atoms, 60 k-points, spin-polarised): 27 min on 16 vCPUs (Intel Xeon)."]}}